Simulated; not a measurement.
{"formula": "RhSnSbO6", "space_group": "P4_2nm", "property": "phonon spectrum", "method": {"name": "harmonic phonons by finite displacements in r²SCAN", "program": "The DFT code for the forces and phonopy 4.13 for the interpolation, with our own scripts for the force constants and sums", "known_error": "In our tests of r²SCAN on insulators without moments, the highest optical frequency at Γ, without any longitudinal shift, was typically 1.3% from the measured one (91 crystals) and the entropy at 298 K 1.2% (62), with nine in ten within about 6 and 4%, but one soft polar mode was 30% too low."}, "notes": ["The force constants are from frozen waves at 6 distinct wavevectors, on a superlattice that is at least 9 Å across.", "The LO–TO splitting is from Born charges and ε∞ found by perturbation theory with r²SCAN.", "On a superlattice under 10 Å across the displacements may be off by 5% or more, since it has few of the long waves on which they rest.", "The sums over the modes are given whether or not the crystal survives to each temperature, and leave out anharmonicity and thermal expansion.", "An instability between the calculated wavevectors could be missed, as could a weak one to a uniform strain.", "The Debye temperature is that of a Debye spectrum with the same mean frequency, and can lie far from the usual one, which rests on the sound waves.", "The dispersion's lines are in the reciprocal axes of the conventional cell, and run from Γ up to the wave that doubles the primitive cell. A point with * is interpolated, which is least sure for the lowest branches, and can make a real mode imaginary. At ζ = 0 the longitudinal modes have their shift for that direction. On a superlattice under 10 Å across, a low mode with * can be off by half or more, as one was in our test of HfVGe.", "The values leave out spin–orbit coupling.", "The remaining notes are on the crystal's structure and ground state.", "In our tests on compounds of Rh, Ir, Pd, Pt or Au with oxygen or a halogen, the gap in r²SCAN was typically 30 to 50% narrower than HSE06's, which may itself be too wide."], "values": {"has_imaginary_modes": false, "highest_frequency_cm-1": 771, "optical_frequencies_at_gamma_cm-1": [101, 110, 110, 153, 153, 180, 199, 199, 206, 227, 227, 236, 254, 254, 261, 264, 280, 280, 286, 286, 286, 300, 311, 316, 316, 340, 350, 517, 527, 527, 531, 531, 536, 556, 556, 582, 582, 586, 597, 621, 626, 626, 648, 660, 660, 670, 695, 746, 753, 758, 768], "frequencies_at_zone_boundary_cm-1": {"Z": [62, 62, 71, 71, 142, 142, 147, 147, 161, 161, 200, 200, 228, 228, 237, 237, 242, 242, 277, 277, 279, 279, 286, 286, 320, 320, 324, 324, 346, 346, 507, 507, 552, 552, 557, 557, 563, 563, 570, 570, 602, 602, 627, 627, 660, 660, 662, 662, 684, 684, 750, 750, 763, 763], "M": [99, 99, 109, 109, 135, 135, 164, 164, 190, 190, 208, 208, 213, 213, 241, 241, 246, 246, 261, 261, 279, 279, 295, 295, 300, 300, 325, 325, 361, 361, 523, 523, 531, 531, 539, 539, 560, 560, 571, 571, 587, 587, 588, 588, 624, 624, 660, 660, 728, 728, 753, 753, 763, 763], "A": [104, 104, 110, 110, 139, 139, 176, 181, 208, 209, 210, 210, 215, 219, 221, 221, 238, 240, 240, 244, 254, 266, 278, 278, 326, 329, 334, 334, 369, 369, 511, 511, 515, 526, 556, 556, 569, 569, 569, 570, 577, 577, 586, 593, 625, 625, 660, 660, 726, 733, 753, 756, 760, 762], "X": [122, 122, 150, 150, 155, 155, 166, 166, 172, 172, 185, 185, 205, 205, 224, 224, 238, 238, 272, 272, 287, 287, 293, 293, 311, 311, 318, 318, 353, 353, 517, 517, 527, 527, 534, 534, 573, 573, 581, 581, 599, 599, 645, 645, 650, 650, 668, 668, 721, 721, 740, 740, 763, 763], "R": [131, 131, 145, 145, 154, 154, 168, 168, 180, 180, 190, 190, 217, 217, 229, 229, 233, 233, 254, 254, 268, 268, 280, 280, 322, 322, 336, 336, 348, 348, 515, 515, 526, 526, 539, 539, 576, 576, 587, 587, 593, 593, 642, 642, 650, 650, 669, 669, 724, 724, 745, 745, 755, 755]}, "dispersion_cm-1": {"(ζ, 0, 0)": {"ζ = 0": [0, 0, 0, 101, 110, 111, 153, 153, 180, 199, 203, 206, 227, 236, 243, 254, 254, 261, 264, 280, 282, 286, 286, 292, 300, 311, 316, 340, 343, 350, 517, 527, 527, 531, 532, 536, 556, 581, 582, 586, 587, 597, 621, 626, 627, 648, 660, 670, 695, 746, 753, 753, 758, 768], "ζ = 1/4*": [66, 94, 106, 120, 129, 136, 151, 164, 166, 190, 191, 200, 218, 229, 235, 238, 254, 258, 265, 276, 281, 282, 294, 294, 299, 308, 318, 333, 347, 354, 518, 519, 529, 529, 540, 543, 557, 581, 582, 588, 589, 600, 615, 624, 636, 660, 667, 669, 704, 740, 744, 753, 758, 766], "ζ = 1/2": [122, 122, 150, 150, 155, 155, 166, 166, 172, 172, 185, 185, 205, 205, 224, 224, 238, 238, 272, 272, 287, 287, 293, 293, 311, 311, 318, 318, 353, 353, 517, 517, 527, 527, 534, 534, 573, 573, 581, 581, 599, 599, 645, 645, 650, 650, 668, 668, 721, 721, 740, 740, 763, 763]}, "(ζ, ζ, 0)": {"ζ = 0": [0, 0, 0, 101, 110, 111, 153, 153, 180, 199, 203, 206, 227, 236, 243, 254, 254, 261, 264, 280, 282, 286, 286, 292, 300, 311, 316, 340, 343, 350, 517, 527, 527, 531, 532, 536, 556, 581, 582, 586, 587, 597, 621, 626, 627, 648, 660, 670, 695, 746, 753, 753, 758, 768], "ζ = 1/4*": [66, 90, 110, 145, 153, 157, 159, 161, 169, 177, 196, 201, 208, 216, 232, 246, 250, 256, 258, 270, 273, 285, 287, 296, 310, 312, 316, 331, 346, 359, 518, 527, 529, 531, 536, 538, 568, 571, 576, 579, 585, 591, 605, 624, 651, 659, 661, 663, 710, 724, 738, 756, 768, 771], "ζ = 1/2": [99, 99, 109, 109, 135, 135, 164, 164, 190, 190, 208, 208, 213, 213, 241, 241, 246, 246, 261, 261, 279, 279, 295, 295, 300, 300, 325, 325, 361, 361, 523, 523, 531, 531, 539, 539, 560, 560, 571, 571, 587, 587, 588, 588, 624, 624, 660, 660, 728, 728, 753, 753, 763, 763]}, "(0, 0, ζ)": {"ζ = 0": [0, 0, 0, 101, 110, 110, 153, 153, 180, 199, 199, 206, 227, 227, 236, 254, 254, 261, 264, 280, 280, 286, 286, 289, 300, 316, 316, 316, 340, 350, 527, 527, 531, 531, 536, 556, 556, 579, 582, 582, 590, 621, 626, 626, 648, 660, 660, 669, 675, 695, 746, 753, 758, 768], "ζ = 1/4*": [33, 33, 73, 96, 96, 115, 158, 158, 183, 189, 199, 199, 213, 232, 232, 248, 248, 255, 265, 280, 280, 286, 286, 294, 302, 318, 318, 325, 342, 349, 513, 513, 542, 547, 547, 556, 556, 572, 578, 578, 593, 614, 626, 626, 653, 660, 660, 667, 677, 691, 748, 752, 759, 766], "ζ = 1/2": [62, 62, 71, 71, 142, 142, 147, 147, 161, 161, 200, 200, 228, 228, 237, 237, 242, 242, 277, 277, 279, 279, 286, 286, 320, 320, 324, 324, 346, 346, 507, 507, 552, 552, 557, 557, 563, 563, 570, 570, 602, 602, 627, 627, 660, 660, 662, 662, 684, 684, 750, 750, 763, 763]}}, "density_of_states": {"bin_width_cm-1": 40, "percent_of_modes": [0, 1, 4, 7, 9, 8, 11, 8, 7, 0, 0, 0, 3, 8, 12, 4, 6, 1, 7, 3]}, "mean_frequency_cm-1": 404, "mean_frequency_by_element_cm-1": {"Rh": 264, "Sn": 214, "Sb": 238, "O": 487}, "debye_temperature_of_the_mean_frequency_K": 775, "widest_gap_cm-1": 138, "branch_groups": [{"branches": 30, "range_cm-1": [0, 369], "kinetic_energy_percent": {"O": 44, "Sn": 19, "Sb": 19, "Rh": 18}}, {"branches": 24, "range_cm-1": [507, 771], "kinetic_energy_percent": {"O": 95}}], "zero_point_energy_meV_per_atom": 75.2, "vibrational_free_energy_meV_per_atom": {"50 K": 75, "100 K": 74, "200 K": 67, "298 K": 53, "600 K": -23, "1000 K": -178}, "vibrational_entropy_J_per_K_mol_atoms": {"50 K": 0.6, "100 K": 3.3, "200 K": 10.2, "298 K": 16.6, "600 K": 31.0, "1000 K": 43.0}, "isochoric_heat_capacity_J_per_K_mol_atoms": {"50 K": 1.8, "100 K": 6.5, "200 K": 13.7, "298 K": 17.9, "600 K": 22.7, "1000 K": 24.1}, "isochoric_specific_heat_at_298_K_J_per_g_K": 0.368, "mean_on_site_force_constant_N_per_m": {"Rh": 516, "Sn": 421, "Sb": 533, "O": 260}, "rms_displacement_along_one_axis_at_298_K_Å": {"Rh": 0.047, "Sn": 0.053, "Sb": 0.05, "O": 0.074}, "rms_displacement_along_one_axis_at_0_K_Å": {"Rh": 0.028, "Sn": 0.029, "Sb": 0.027, "O": 0.053}, "rms_displacement_by_axis_at_298_K_Å": {"Rh": {"c": 0.044, "perpendicular to c": 0.049}, "Sn": {"c": 0.047, "perpendicular to c": 0.055}, "Sb": {"c": 0.045, "perpendicular to c": 0.052}, "O": {"c": 0.06, "perpendicular to c": 0.08}}}, "structure": {"cell": {"a": 4.673, "c": 9.451}, "sites": [["Rh", "2a", 0, 0, 0], ["Sn", "2a", 0, 0, 0.3331], ["Sb", "2a", 0, 0, 0.6657], ["O", "4c", 0.1891, 0.1891, 0.8299], ["O", "4c", 0.193, 0.193, 0.5037], ["O", "4c", 0.1972, 0.1972, 0.1659]], "relaxed_in": "r²SCAN", "starting_structure": "a calculated one from the Alexandria database"}, "ground_state": {"method": "r²SCAN", "program": "dft", "energy_above_hull_meV_per_atom": 2, "magnetic_order": "none"}, "notes_on_the_results": {"notes": ["The optical frequencies at Γ are without the shift of the longitudinal modes, which takes none above the highest.", "The zone's boundary is listed only where a wave doubles the cell. The softest mode there has 32% of its kinetic energy on Sn, 30% on Sb, 20% on O and 19% on Rh, and moves the atoms mostly perpendicular to c."]}, "run_times": {"this_property": ["r²SCAN single point (18 atoms, 128 k-points): 21 s on 4 vCPUs (AMD EPYC).", "r²SCAN single point, 73 runs: from 10 s (18 atoms, 128 k-points) to 34 s (36 atoms, 64 k-points) on 16 vCPUs (AMD EPYC), summing to 28 min.", "r²SCAN DFPT permittivity and Born charges with their ground state (18 atoms, 100 k-points, further k-points of its own for the field's response): 42 s on 16 vCPUs (AMD EPYC).", "phonopy, phonon spectrum and thermal properties from given force constants (18 atoms): 5 s on 4 vCPUs (Intel Xeon).", "phonopy, phonon density of states from given force constants (18 atoms): 3 s on 4 vCPUs (Intel Xeon).", "phonopy, phonon dispersion from given force constants (18 atoms): 2 s on 4 vCPUs (Intel Xeon).", "Together these used 7.8 vCPU-hours."]}}